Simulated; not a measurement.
{"formula": "Li2MnHfS4", "space_group": "P2/m", "property": "magnetic ground state among collinear orders", "method": {"name": "r²SCAN", "program": "dft", "known_error": "On insulators without a U in our tests, it told rightly whether a magnet has a net moment or is an antiferromagnet in 124 of 135, missed measured ordered moments by 0.4 μB on average, and gave an order to 9 of 22 that really have none. Its competing phases and elements may have used any of our builds. Put on one zero, their energies agreed within 0.13 meV per atom in nine of ten, but about one magnetic run in fifty ended in another state."}, "notes": ["The moments are spins alone, and a site's is that within a sphere whose radius is about 0.4 of its atom's shortest bond.", "The values with spin–orbit coupling rest on a further run, with no atom moved and the spins started along c. All the others leave it out."], "caution": "Some of these results are doubtful; see the notes after them.", "structure": {"cell": {"a": 6.358, "b": 3.672, "c": 6.421, "beta": 109.12}, "sites": [["Li", "1a", 0, 0, 0], ["Li", "1e", 0.5, 0.5, 0], ["Mn", "1f", 0, 0.5, 0.5], ["Hf", "1g", 0.5, 0, 0.5], ["S", "2m", 0.2494, 0, 0.7352], ["S", "2n", 0.2609, 0.5, 0.2573]], "relaxed_in": "r²SCAN", "starting_structure": "a calculated one from the Alexandria database"}, "values": {"magnetic_order": "antiferromagnetic", "kind_of_order_is_decided_in_this_method": true, "net_moment_μB_per_formula_unit": 0.0, "site_moments_μB": {"Mn": [4.33, -4.33]}, "with_spin_orbit": {"sizes_of_spin_moments_μB": {"Mn": 4.33}}, "without_it_on_the_same_k_points": {"sizes_of_spin_moments_μB": {"Mn": 4.33}}, "list_of_orders": [{"order": "the ground state's order (spins opposed in all of the Mn–Mn pairs at 3.67 Å, none at 6.36 Å and none at 6.42 Å)", "energy_meV_per_magnetic_atom": -16.9}, {"order": "spins opposed in all of the Mn–Mn pairs at 3.67 Å, none at 6.36 Å and all at 6.42 Å", "energy_meV_per_magnetic_atom": -16.5}, {"order": "spins opposed in none of the Mn–Mn pairs at 3.67 Å, all at 6.36 Å and all at 6.42 Å", "energy_meV_per_magnetic_atom": -12.3}, {"order": "spins opposed in none of the Mn–Mn pairs at 3.67 Å, all at 6.36 Å and none at 6.42 Å", "energy_meV_per_magnetic_atom": -11.1}, {"order": "parallel spins", "energy_meV_per_magnetic_atom": 0}]}, "ground_state": {"method": "r²SCAN", "program": "dft", "energy_above_hull_meV_per_atom": 33}, "notes_on_the_results": {"notes": ["By their coarse meshes of k-points, the list's energies can be several meV off.", "Spins are opposed in all of the Mn–Mn pairs at 3.67 Å. The spins form alternating (010) layers, 3.7 Å apart.", "This is the lowest state found from nine collinear starts. The list's distances and energies, per Mn, are from rougher runs with fewer k-points, on the structure relaxed from parallel spins. With the full k-points, and relaxed only where that promised a gain, this state lies 16.9 meV per Mn below parallel spins. Relaxing this order promised next to no gain, so its structure is the one to which the parallel start relaxed. The list leaves out further states, from −10.6 up.", "Without a U, the gap in r²SCAN of a compound with moments on an open d shell can be several times too narrow."]}}